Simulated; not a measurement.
{"formula": "Pd9CuIn2", "space_group": "P4/mmm", "property": "Bader charges", "method": {"name": "r²SCAN, with Bader's analysis of the density", "program": "our DFT code", "known_error": "In our tests on over 100 crystals, our DFT code's and VASP's mean charges of an element differed by 0.01 e in the median, and by about 0.3 e at most, in perchlorates, where our DFT code's match a calculation with all the electrons."}, "notes": ["Sites are numbered by element in the order of the structure's list, and are given only where an element's atoms differ by 0.05 e or more.", "A Bader charge is not an oxidation state: in a salt it's usually smaller, and in an alloy it also counts how the atoms share the space.", "Our own script averages the atoms' charges, and gives any maximum of the density on a bond between two like atoms of a non-metal or metalloid to those atoms.", "Electrons between the atoms, as in an electride, count as an atom's unless the density has a maximum there."], "values": {"mean_charges_e": {"Pd": -0.22, "Cu": 0.31, "In": 0.85}, "charges_of_unlike_sites_e": {"Pd1": -0.11, "Pd2": -0.29, "Pd3": -0.27, "Pd4": -0.2}, "mean_basin_volumes_Å3": {"Pd": 16.0, "Cu": 11.4, "In": 14.4}}, "structure": {"cell": {"a": 4.018, "c": 11.428}, "sites": [["Pd", "1a", 0, 0, 0], ["Pd", "2e", 0, 0.5, 0.5], ["Pd", "2g", 0, 0, 0.3273], ["Pd", "4i", 0, 0.5, 0.1567], ["Cu", "1c", 0.5, 0.5, 0], ["In", "2h", 0.5, 0.5, 0.3278]], "relaxed_in": "r²SCAN", "starting_structure": "a calculated one from the Alexandria database"}, "ground_state": {"method": "r²SCAN", "program": "our DFT code", "energy_above_hull_meV_per_atom": 38, "magnetic_order": "none"}, "run_times": {"this_property": ["Our DFT code, r²SCAN single point with Bader charges (12 atoms, 432 k-points): 34 s on 4 vCPUs (Intel Xeon)."]}}